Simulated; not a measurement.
{"formula": "Hf2PdCu3Al2", "space_group": "P-4m2", "property": "electric field gradients and quadrupole couplings", "method": {"name": "r²SCAN", "program": "dft", "known_error": "In our tests on 74 crystals, 83 quadrupole couplings of various elements lay typically 10% from the measured ones, and within 25% four times in five, though small ones can be far off."}, "notes": ["Spin–orbit coupling is left out, which can move the gradients at and beside Hf. In our tests it moved some heavy elements' by next to nothing, and Bi's in Bi₂Se₃ by over half."], "caution": "Some of these results are doubtful; see the notes after them.", "structure": {"cell": {"a": 4.403, "c": 6.219}, "sites": [["Hf", "2g", 0, 0.5, 0.2573], ["Pd", "1a", 0, 0, 0], ["Cu", "1b", 0.5, 0.5, 0], ["Cu", "1c", 0.5, 0.5, 0.5], ["Cu", "1d", 0, 0, 0.5], ["Al", "2g", 0, 0.5, 0.747]], "relaxed_in": "r²SCAN", "starting_structure": "a calculated one from the Open Quantum Materials Database"}, "values": {"sites": null}, "ground_state": {"method": "r²SCAN", "program": "dft", "energy_above_hull_meV_per_atom": 16, "magnetic_order": "none"}, "notes_on_the_results": {"notes": ["The gradients are for atoms at rest. Vzz is the tensor's principal value of largest size, in 10²¹ V/m², and η its asymmetry. C_Q is the size of eQVzz/h, for ⁶³Cu, which has spin 3/2 and Q = −220 mb (Stone, IAEA, INDC(NDS)-0833, 2021). A site's number counts its element's sites in the structure's order. None is given as a value, since a gradient at Cu didn't settle.", "At Cu1, Vzz = +0.111 along c and η = 0, so ⁶³Cu has C_Q = 0.592 MHz and its NQR line at 0.296 MHz.", "At Cu2, Vzz = +0.086 along c and η = 0, so ⁶³Cu has C_Q = 0.459 MHz and its NQR line at 0.229 MHz. A coarser mesh of k-points changes it by 14%.", "The gradient at Cu3 didn't settle, since its Vzz of about −0.14 changes by 0.10 on a coarser mesh of k-points.", "By Löwdin's projections, Cu1's d orbitals hold 9.68 electrons, and dxy + dx²−y² − (dxz + dyz)/2 − dz² is +0.01, with z along the axis of Vzz; Cu2's d orbitals hold 9.65 electrons, and dxy + dx²−y² − (dxz + dyz)/2 − dz² is −0.01, with z along the axis of Vzz. These counts move charge from anions to cations, so they compare only between sites with like neighbours, and to about 0.03 electron. A positive imbalance makes Vzz more positive, but uneven p orbitals, which aren't counted, often outweigh it.", "Vzz at other sites: Hf +5.49 (with η = 0.86, so of unsure sign), Pd −0.65, Al +0.37 (with η = 0.86, so of unsure sign). Vzz at Pd is unsure, since it changes much with the k-points.", "At another element's site that isn't called unsure, a coarser mesh of k-points may change the gradient by up to a quarter, or by 0.04 × 10²¹ V/m² where it is small."]}, "run_times": {"this_property": ["r²SCAN single point with electric field gradients (8 atoms, 3,042 k-points): 36 s on 16 vCPUs (AMD EPYC).", "r²SCAN single point with electric field gradients (8 atoms, 1,536 k-points): 77 s on 4 vCPUs (AMD EPYC).", "r²SCAN single point (8 atoms, 720 k-points): 46 s on 4 vCPUs (AMD EPYC).", "Together these used 18 vCPU-minutes."]}}